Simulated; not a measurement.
{"material": "amorphous SiO₂/largely crystalline HfO₂ with an oxide layer of 50% Hg and 50% Yb", "family": "dipole layers between amorphous silica and largely crystalline hafnia", "design": {"dopant": "Yb", "codopant": "Hg", "share": 50}, "added_cations_1e14_per_cm2": {"Hg": 3.63, "Yb": 3.63}, "method": "Learned potentials made this structure. NEP89 quenched the two films, and PET-MAD relaxed them, and then, with every mass set to 25 u, melted the middle of the stack at 5000 K, held it at 3200 K for 4.5 ps, cooled it to 1400 K in 9 ps and then to 100 K, and relaxed it. r²SCAN in VASP at 420 eV (PAW, Γ point, dipole correction) then relaxed it for up to 12 steps, towards 0.12 eV/Å. Atoms tagged 0 stayed where the potentials put them, and those tagged 2 moved as one body. A threshold shift is the vacuum step of a blank, which is the same stack with a layer of HfO₂, less this stack's. The learned potential is poor for open 4f shells, so it melted Lu in place of Yb, and only the DFT relaxation tells the two apart. There Yb is trivalent, with its 4f electrons held in the core, so their levels are left out of the gap. Our DFT code has no PAW file of Eu, Gd or Yb with 4f in the core, so VASP calculated these cells. The undoped ones are our DFT code's.", "check_against_measurements": "This method missed its check: for six elements, differences between mean shifts were 0.32 V off, where 0.25 was allowed and predicting no change gives 0.44. That supports a large change's direction, and not its size. The other quantities are unchecked. No measured shift was compared for Hg. No measured shift was compared for Yb.", "limits": "There is no silicon channel, gate metal or fixed charge, and the layer was put at the interface by hand. The potentials have no explicit long-range electrostatics. PET-MAD's energies favour large dipoles more than r²SCAN's do, so it probably exaggerates differences between layers. The slab's free faces can set its gap. The melt's height is fixed by an assumed volume for each oxide, which the added thickness mostly repeats.", "note": "This is one small glass. Its step scatters from glass to glass by 0.6 to 1.2 V, depending on the layer, so only the mean of many is a prediction. A state's shares are of its weight inside VASP's PAW spheres, and another division would give other shares.", "zero_of_the_shifts": "The blank only adds HfO₂ to HfO₂, which should shift nothing, yet its vacuum step lies 0.26 ± 0.05 V from that of the stack with no layer, for an unknown cause. So the zero of these shifts is unsure by about that much, and those from the blank were mostly more negative than the measured ones.", "r2SCAN": {"vacuum_step_hafnia_less_silica_eV": -0.099, "slab_gap_eV": 1.652, "highest_filled_state_shares": {"O": 0.94, "Si": 0.0, "Hf": 0.06, "Yb": 0.0, "Hg": 0.0}, "lowest_empty_state_shares": {"O": 0.31, "Si": 0.0, "Hf": 0.05, "Yb": 0.02, "Hg": 0.61}, "threshold_shift_V": -1.692, "largest_force_left_eV_per_angstrom": 3.258, "dopants": {"Hg": {"effective_coordination_number": 2.08, "oxygen_bond_angstrom": 2.206, "share_of_its_oxygens_on_Si": 0.43, "share_of_its_oxygens_on_Hf": 0.57}, "Yb": {"effective_coordination_number": 4.85, "oxygen_bond_angstrom": 2.185, "share_of_its_oxygens_on_Si": 0.0, "share_of_its_oxygens_on_Hf": 0.94}}, "Si_O_Si_bridges": 46, "oxygens_on_one_Si": 4, "O_O_bonds": 1}, "structure_from_the_learned_potentials": {"cell_angstrom": [10.5, 10.5, 29.0], "elements": "O O Si O Si O Si O O O O Si O Si O O Si O O O O O O Si O O O O Si O O O Si Si Si O O Si O O Si O Si O O Si Si O O Si O Si Si O Si Si O O O O O O O O O O O Si O O Si Si Hf O O Hf O Hf Hf O O O O O O Hf O Hf O O O O O Hf Hf O Hf Hf O O Hf Hf O O Hf Hf Hf O O Hf O Hf O O O O O O Hf Hf O O O Hf O Hf O O O O O O O O O O O O Hf O O O Hf Hf Yb O Yb O Hg O O Hg O O O Yb O O O Hg Yb Hg", "tags": "111000110001001010101111110011110111101001001100010100001011100110110101222222112212222211212222122111211211212111222212121211211121111121121121111111111111111111", "positions_angstrom": [[6.981, 2.759, 10.454], [3.004, 5.467, 9.881], [1.611, 5.944, 10.573], [10.055, 2.446, 8.997], [4.059, 4.326, 6.047], [10.076, 6.903, 7.838], [3.423, 5.31, 12.854], [7.787, 1.344, 12.432], [9.13, 8.247, 5.96], [6.52, 6.773, 7.802], [8.006, 0.011, 5.892], [5.09, 9.402, 10.635], [5.602, 4.932, 5.981], [1.937, 6.441, 5.739], [1.281, 7.337, 9.792], [5.473, 0.71, 6.629], [6.456, 5.524, 11.954], [7.048, 4.171, 8.034], [7.431, 6.769, 12.256], [9.766, 10.467, 7.745], [8.968, 0.446, 10.217], [5.594, 8.01, 9.955], [4.046, 9.896, 9.481], [3.137, 0.719, 9.468], [4.817, 3.64, 9.426], [10.008, 7.243, 11.864], [3.003, 5.303, 5.201], [2.064, 6.485, 7.364], [7.858, 0.1, 11.326], [7.003, 4.11, 12.662], [2.087, 3.145, 9.274], [3.156, 5.411, 14.409], [3.913, 1.186, 6.473], [8.535, 7.716, 11.451], [6.387, 3.941, 9.5], [6.406, 10.399, 10.662], [2.138, 6.078, 12.11], [9.46, 9.825, 6.255], [6.564, 5.301, 10.356], [7.665, 1.368, 8.086], [1.809, 9.397, 5.996], [8.126, 7.804, 9.843], [6.841, 5.403, 6.978], [6.835, 9.361, 8.005], [8.362, 9.248, 12.063], [0.616, 3.207, 9.976], [6.793, 7.977, 8.86], [0.389, 10.054, 5.471], [3.007, 0.001, 5.764], [3.807, 2.235, 12.032], [3.948, 2.685, 5.755], [3.349, 4.156, 9.045], [1.074, 7.456, 8.199], [0.328, 6.162, 5.434], [9.141, 1.09, 8.761], [9.542, 6.713, 6.312], [3.892, 1.696, 10.528], [3.537, 4.511, 7.528], [3.311, 3.758, 12.286], [5.311, 2.114, 12.608], [0.444, 4.804, 10.312], [3.166, 1.264, 7.919], [1.465, 8.93, 7.559], [0.592, 2.42, 11.397], [4.473, 9.34, 12.09], [2.218, 7.992, 5.234], [0.255, 0.046, 12.618], [6.78, 2.591, 12.077], [8.254, 5.712, 6.199], [1.716, 0.398, 10.237], [6.946, 0.243, 7.135], [1.208, 0.922, 11.727], [9.766, 8.851, 23.362], [2.763, 2.354, 21.793], [8.012, 4.758, 23.788], [8.015, 0.944, 22.273], [9.761, 2.356, 21.79], [4.514, 0.944, 22.276], [4.697, 5.284, 18.545], [1.171, 1.059, 15.626], [2.763, 7.602, 21.777], [1.014, 9.996, 23.794], [1.0, 6.382, 16.107], [8.018, 10.0, 23.794], [9.765, 5.074, 21.974], [6.265, 8.853, 23.366], [6.263, 10.328, 21.984], [1.016, 6.189, 22.256], [9.169, 3.513, 17.9], [6.511, 6.336, 18.081], [4.511, 9.999, 23.799], [2.793, 8.318, 14.085], [9.77, 7.602, 21.774], [2.765, 3.607, 23.375], [6.264, 3.61, 23.37], [8.012, 2.314, 23.746], [9.81, 7.57, 19.655], [9.763, 3.608, 23.372], [9.766, 10.328, 21.978], [6.159, 0.932, 17.983], [9.842, 7.536, 16.482], [7.949, 4.893, 18.687], [4.516, 2.312, 23.75], [8.823, 6.302, 15.121], [1.22, 10.124, 17.016], [1.015, 0.943, 22.272], [4.786, 9.231, 14.127], [2.732, 0.691, 18.095], [1.014, 7.553, 23.732], [4.443, 10.334, 17.484], [1.015, 4.752, 23.79], [2.459, 2.258, 19.499], [0.904, 6.443, 20.088], [8.03, 3.575, 20.138], [6.264, 5.075, 21.968], [8.017, 7.56, 23.728], [6.26, 2.355, 21.79], [2.766, 5.072, 21.976], [6.392, 7.735, 19.605], [8.015, 6.193, 22.254], [0.931, 1.108, 20.214], [4.516, 4.756, 23.79], [4.794, 6.402, 20.131], [2.764, 8.85, 23.364], [0.125, 8.655, 18.109], [2.884, 7.073, 15.718], [1.01, 2.309, 23.747], [4.576, 0.066, 15.544], [8.209, 8.79, 16.385], [8.025, 1.055, 20.011], [6.266, 7.605, 21.776], [8.077, 6.356, 20.177], [1.408, 3.053, 17.662], [9.547, 6.217, 18.103], [8.102, 8.802, 19.345], [4.928, 7.524, 15.292], [4.518, 7.559, 23.728], [6.119, 3.803, 18.412], [6.331, 2.169, 19.632], [2.764, 10.327, 21.981], [4.933, 5.815, 12.439], [5.27, 8.888, 18.523], [4.515, 6.191, 22.255], [9.802, 2.381, 19.673], [10.14, 2.295, 16.501], [10.079, 0.863, 18.032], [8.67, 9.99, 14.562], [6.716, 9.333, 14.083], [1.368, 2.766, 14.23], [8.528, 1.056, 15.839], [4.468, 1.474, 20.097], [1.002, 8.35, 13.004], [0.132, 9.091, 15.452], [0.798, 3.663, 19.97], [3.339, 4.073, 19.269], [1.411, 5.073, 18.425], [3.291, 5.981, 17.393], [2.584, 1.333, 12.674], [2.804, 8.887, 16.832], [10.236, 4.819, 14.487], [8.09, 10.417, 17.833], [6.85, 6.9, 15.227]]}, "structure_after_r2SCAN": {"cell_angstrom": [10.5, 10.5, 29.0], "elements": "O O Si O Si O Si O O O O Si O Si O O Si O O O O O O Si O O O O Si O O O Si Si Si O O Si O O Si O Si O O Si Si O O Si O Si Si O Si Si O O O O O O O O O O O Si O O Si Si Hf O O Hf O Hf Hf O O O O O O Hf O Hf O O O O O Hf Hf O Hf Hf O O Hf Hf O O Hf Hf Hf O O Hf O Hf O O O O O O Hf Hf O O O Hf O Hf O O O O O O O O O O O O Hf O O O Hf Hf Yb O Yb O Hg O O Hg O O O Yb O O O Hg Yb Hg", "tags": "111000110001001010101111110011110111101001001100010100001011100110110101222222112212222211212222122111211211212111222212121211211121111121121121111111111111111111", "positions_angstrom": [[6.979, 2.749, 10.452], [3.055, 5.412, 9.9], [1.657, 5.928, 10.55], [10.055, 2.446, 8.997], [4.059, 4.326, 6.047], [10.076, 6.903, 7.838], [3.378, 5.359, 12.934], [7.755, 1.333, 12.439], [9.13, 8.247, 5.96], [6.52, 6.773, 7.802], [8.006, 0.011, 5.892], [5.06, 9.408, 10.654], [5.602, 4.932, 5.981], [1.937, 6.441, 5.739], [1.317, 7.325, 9.786], [5.473, 0.71, 6.629], [6.41, 5.505, 11.961], [7.048, 4.171, 8.034], [7.396, 6.747, 12.24], [9.766, 10.467, 7.745], [8.948, 0.435, 10.214], [5.58, 8.029, 9.948], [4.028, 9.935, 9.508], [3.104, 0.746, 9.486], [4.823, 3.543, 9.354], [9.971, 7.259, 11.891], [3.003, 5.303, 5.201], [2.064, 6.485, 7.364], [7.833, 0.097, 11.32], [6.978, 4.094, 12.66], [2.067, 3.136, 9.224], [3.025, 5.632, 14.46], [3.913, 1.186, 6.473], [8.492, 7.715, 11.463], [6.37, 3.914, 9.487], [6.375, 10.41, 10.668], [2.152, 6.104, 12.086], [9.46, 9.825, 6.255], [6.459, 5.273, 10.36], [7.665, 1.368, 8.086], [1.809, 9.397, 5.996], [8.115, 7.799, 9.851], [6.841, 5.403, 6.978], [6.835, 9.361, 8.005], [8.307, 9.245, 12.084], [0.618, 3.214, 9.96], [6.793, 7.977, 8.86], [0.389, 10.054, 5.471], [3.007, 0.001, 5.764], [3.74, 2.257, 12.093], [3.948, 2.685, 5.755], [3.36, 4.11, 9.03], [1.074, 7.456, 8.199], [0.328, 6.162, 5.434], [9.141, 1.09, 8.761], [9.542, 6.713, 6.312], [3.786, 1.758, 10.57], [3.537, 4.511, 7.528], [3.267, 3.774, 12.456], [5.27, 2.103, 12.608], [0.467, 4.815, 10.282], [3.166, 1.264, 7.919], [1.465, 8.93, 7.559], [0.603, 2.445, 11.391], [4.436, 9.366, 12.112], [2.218, 7.992, 5.234], [0.198, 0.091, 12.642], [6.741, 2.578, 12.069], [8.254, 5.712, 6.199], [1.682, 0.396, 10.254], [6.946, 0.243, 7.135], [1.183, 0.933, 11.747], [9.626, 9.109, 23.535], [2.623, 2.612, 21.966], [7.872, 5.016, 23.961], [7.875, 1.202, 22.446], [9.621, 2.614, 21.963], [4.374, 1.202, 22.449], [4.574, 5.464, 18.722], [1.047, 1.463, 15.941], [2.623, 7.86, 21.949], [0.874, 10.254, 23.967], [0.938, 6.576, 16.391], [7.878, 10.258, 23.967], [9.625, 5.332, 22.147], [6.125, 9.111, 23.539], [6.123, 10.587, 22.157], [0.876, 6.448, 22.429], [8.797, 3.594, 17.971], [6.357, 6.506, 18.25], [4.371, 10.257, 23.972], [2.661, 8.535, 14.178], [9.63, 7.86, 21.947], [2.625, 3.865, 23.547], [6.124, 3.868, 23.542], [7.872, 2.572, 23.918], [9.611, 7.783, 19.834], [9.623, 3.866, 23.545], [9.626, 10.586, 22.151], [5.974, 1.16, 18.158], [9.742, 7.745, 16.637], [7.802, 5.08, 18.863], [4.376, 2.57, 23.923], [8.781, 6.615, 15.131], [1.052, 10.343, 17.166], [0.875, 1.201, 22.445], [4.667, 9.422, 14.18], [2.594, 0.998, 18.242], [0.874, 7.812, 23.905], [4.258, 10.52, 17.603], [0.875, 5.01, 23.963], [2.455, 2.434, 19.785], [0.744, 6.655, 20.198], [7.928, 3.756, 20.296], [6.124, 5.333, 22.141], [7.877, 7.818, 23.9], [6.12, 2.613, 21.962], [2.626, 5.33, 22.149], [6.23, 7.93, 19.779], [7.875, 6.451, 22.427], [0.772, 1.428, 20.371], [4.376, 5.014, 23.963], [4.65, 6.594, 20.28], [2.624, 9.109, 23.537], [-0.011, 8.848, 18.266], [2.787, 7.277, 15.803], [0.87, 2.567, 23.92], [4.43, 0.186, 15.673], [8.104, 8.955, 16.472], [7.886, 1.226, 20.15], [6.126, 7.863, 21.948], [7.931, 6.576, 20.337], [0.864, 3.316, 18.461], [9.371, 6.418, 18.228], [7.942, 8.981, 19.436], [4.797, 7.697, 15.341], [4.378, 7.817, 23.9], [5.965, 3.994, 18.65], [6.206, 2.363, 19.811], [2.624, 10.585, 22.153], [4.908, 5.798, 12.51], [5.188, 9.13, 18.666], [4.375, 6.449, 22.428], [9.539, 2.438, 19.777], [9.774, 2.446, 16.551], [9.823, 1.015, 18.119], [8.55, 10.087, 14.596], [6.591, 9.493, 14.139], [1.126, 2.899, 14.24], [8.328, 1.168, 15.858], [4.34, 1.673, 20.291], [0.936, 8.358, 13.022], [0.062, 9.326, 15.634], [0.539, 3.951, 19.669], [3.125, 4.229, 19.288], [1.326, 5.609, 18.457], [3.274, 6.204, 17.47], [2.527, 1.342, 12.732], [2.654, 9.111, 17.01], [10.083, 5.097, 14.306], [7.834, 10.552, 17.911], [6.762, 7.139, 15.309]]}, "run_times": ["melt and quench of 2 cells with the learned potential PET-MAD, 64 runs (162 atoms): 2,066 to 5,110 s each on 4 vCPUs (AMD EPYC, Intel Xeon).", "r²SCAN relaxation in VASP, 114 runs (162 atoms): 1,235 to 19,064 s each on 16 vCPUs (AMD EPYC, Intel Xeon).", "HSE06 single point in VASP, 3 runs (162 atoms): 1,603 to 1,974 s each on 16 vCPUs (AMD EPYC)."]}